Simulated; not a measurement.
{"formula": "Sr3SnS4", "space_group": "Pmm2", "property": "orbital make-up of the electronic states", "method": {"name": "r²SCAN+rVV10, with Löwdin's projections of the states", "program": "our DFT code", "known_error": "In our tests on 61 crystals, our DFT code and VASP agreed within 0.05 eV on a centre and 1 point on a share nine times in ten, but another choice of orbitals often changes a share by 10 to 60% of itself, and typically moves a centre by 0.1 eV, or by 0.3 for an early metal's d and 0.7 for a metal's p."}, "notes": ["Our DFT code projects the states on free atoms' orbitals, made orthogonal by Löwdin's method, and our own script averages over energy, so counts and shares are approximate.", "A shell's centre is the mean energy of the middle 80% of its filled states, over all its element's atoms, and its marks are the means around their 10% and 90% points. Its count includes its share of the bonds, so a formally empty shell has one too.", "Energies are from the valence-band top, and states are counted down to −17 eV. A shell may have gaps between its marks, so its centre is a mean and needn't be a level. Weight in a distant band can pull a mark far out, and the centre too.", "The shares of the highest filled and the lowest empty state are means over any states that are degenerate with them. Those within 0.3 eV can differ, since a flatter band nearby can outweigh that state.", "The rest of the states lies in shells that aren't named, such as most elements' outer s, or in no orbital, as between the atoms. Most metals' empty p shells aren't projected on, so their neighbours' counts and shares take in part of that weight.", "The empty d shell of Sr is projected on for the shares, and not for the counts.", "The d shell of Sr is wide enough to take in part of the neighbours' states, so its weight in the filled states can be too high.", "These states are calculated without spin–orbit coupling, which would split Sn 5p."], "caution": "The crystal's structure or ground state is in some doubt; see the notes after the results.", "values": {"filled_shells": {"Sn 5s": {"electrons_per_atom": 1.9, "centre_eV": -5.77, "lower_mark_eV": -9.0, "upper_mark_eV": -0.9}, "Sn 5p": {"electrons_per_atom": 1.7, "centre_eV": null, "lower_mark_eV": null, "upper_mark_eV": -1.6}, "S 3p": {"electrons_per_atom": 5.2, "centre_eV": -2.71, "lower_mark_eV": -4.0, "upper_mark_eV": -1.8}}, "shares_within_0.3_eV_of_the_valence_band_top_percent": {"S 3p": 47, "Sn 5s": 35, "Sn 5p": 8, "Sr 4d": 6, "the rest": 3}, "shares_within_0.3_eV_of_the_conduction_band_bottom_percent": {"Sn 5p": 71, "S 3p": 9, "Sn 5s": 2, "Sr 4d": 2, "the rest": 16}, "shares_of_the_highest_filled_state_percent": {"S 3p": 49, "Sn 5s": 39, "Sr 4d": 7, "Sn 5p": 1, "the rest": 3}, "shares_of_the_lowest_empty_state_percent": {"Sn 5p": 76, "S 3p": 7, "the rest": 17}}, "structure": {"cell": {"a": 4.207, "b": 11.939, "c": 4.259}, "sites": [["Sr", "1a", 0, 0, 0], ["Sr", "2h", 0.5, 0.2536, 0.4984], ["Sn", "1b", 0, 0.5, 0.0011], ["S", "1c", 0.5, 0, 0.4997], ["S", "1d", 0.5, 0.5, 0.4058], ["S", "2g", 0, 0.252, 0.0009]], "relaxed_in": "r²SCAN+rVV10", "starting_structure": "a calculated one from the Open Quantum Materials Database"}, "ground_state": {"method": "r²SCAN+rVV10", "program": "our DFT code", "energy_above_hull_meV_per_atom": 28, "magnetic_order": "none"}, "notes_on_the_results": {"notes": ["Part of Sn 5p lies far down, among the s bands, which pull its lower mark down to −12.2 eV, and can pull its centre too, which comes out at −4.34 eV, so neither is given as a value.", "The remaining notes are on the crystal's structure and ground state.", "At its size, the gap in r²SCAN+rVV10 is typically 20 to 40% too narrow, by our tests, and can be under half the real one."]}, "run_times": {"this_property": ["Our DFT code, r²SCAN+rVV10 single point with density of states, 2 runs (8 atoms, 108 k-points, 845-point k-mesh for the density of states): 18 to 24 s each on 16 vCPUs (AMD EPYC).", "Of these, the runs added for the analysis of the shells (methods run: r²SCAN+rVV10) used 4.8 vCPU-minutes.", "Of these, the runs added for the analysis of the band edges (methods run: r²SCAN+rVV10) used 6.4 vCPU-minutes.", "A calculation may also rest on runs that weren't added for it."]}}